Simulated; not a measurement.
{"formula": "CeCo3B2", "space_group": "P6/mmm", "property": "sound speeds, the Debye temperature, and rough estimates of the thermal conductivity", "method": {"name": "Christoffel's equation for sound, starting from the crystal as relaxed in revPBE", "program": "dft", "run_in": "revPBE", "by_quantity": ["Debye temperature, longitudinal speed of sound, transverse speed of sound: revPBE, from the elastic constants"], "in_general": "The elastic constants, from strained cells in the ground state's own method, give the speeds and the Debye temperature. Cahill's model gives the conductivity of a glass, and Slack's formula a rough one for the crystal, with no scattering calculated and the anharmonicity guessed from Poisson's ratio. In our test on 51 measured crystals, with r²SCAN's elastic constants, Slack's was typically off by a factor of 2.6, either way. The ground state's own program gives the stresses. Our own scripts fit the elastic constants to them, and apply the published formulas."}, "structure": {"cell": {"a": 5.061, "c": 3.035}, "sites": [["Ce", "1a", 0, 0, 0], ["Co", "3g", 0.5, 0, 0.5], ["B", "2c", "1/3", "2/3", 0]], "relaxed_in": "revPBE", "starting_structure": "a measured one from the Crystallography Open Database"}, "values": {"longitudinal_sound_speed_of_a_polycrystal_in_km/s": 6.47, "shear_sound_speed_of_a_polycrystal_in_km/s": 3.64, "Debye_mean_of_the_sound_speeds_in_km/s": 4.04, "highest_sound_speed_in_any_direction_in_km/s": 6.66, "lowest_sound_speed_in_any_direction_in_km/s": 3.24, "acoustic_impedance_of_a_polycrystal_in_MRayl": 54.0, "Debye_temperature_from_the_elastic_constants_in_K": 537, "least_lattice_thermal_conductivity_at_300_K_by_Cahill's_model_in_W/(m_K)": 1.25, "lattice_thermal_conductivity_at_300_K_by_Slack's_formula_in_W/(m_K)": null}, "notes_on_the_results": {"notes": ["Sound, from the elastic constants by the DFT code's revPBE: in a polycrystal 6.47 km/s lengthwise and 3.64 in shear, from a bulk modulus of 202 GPa, a shear modulus of 111 GPa and a density of 8.35 g/cm³. Its acoustic impedance is 54.0 MRayl.", "The three waves' speeds in km/s are 6.66, 4.09 and 3.61 along a; 5.89, 3.61 and 3.61 along c. Over all directions they range from 3.24 to 6.66.", "Debye temperature: 537 K, from a mean speed of 4.04 km/s, which is over the single crystal's directions and weights the slowest waves most.", "Cahill's model gives 1.25 W/(m K) at 300 K for the conductivity that its lattice would have as a glass, which is roughly the least that it could have.", "In revPBE it is a metal, whose electrons carry and scatter heat, so Slack's estimate is left out."]}, "run_times": {"this_calculation": ["revPBE relaxation in a fixed cell for the elastic constants, 4 runs (6 atoms, 4,312 k-points): from 4 s (1 step) to 35 s (3 steps) on 16 vCPUs (AMD EPYC), summing to 73 s."]}}